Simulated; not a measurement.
{"formula": "TiTaNiPd", "space_group": "P4mm", "property": "optical response and colour of a metal", "method": {"name": "r²SCAN", "program": "dft", "known_error": "In our tests on 21 metals, its reflectance near 633 nm missed the measured one by 4 percentage points in the median, but by 19 to 28 in copper, TiN and AuAl₂, and in an earlier test by 38 in VN."}, "notes": ["The spectrum is that of independent particles, without local fields or spin–orbit coupling. The free electrons' damping isn't calculated, but taken as 0.1 eV. The transitions between bands are smeared by 0.1 eV, and their lifetimes, which would smooth peaks and dips, are left out.", "A reflectance is a flat surface's at normal incidence, and the colour is that of its mirror reflection in daylight. They and ε are means over polarisations. The film is free-standing and has that mean ε, and the sunlight is AM1.5G. The sphere is far smaller than the wavelength, and a value for a range is a mean over photon energy.", "The lowest plasmon is taken as the first energy at which ε₁ rises through zero with an ε₂ under 2, or under 5 if that zero is sharp. The strongest peak of energy loss can lie far higher. Over 8 eV ε₁ often grazes zero, so the plasmon can be many eV wide, and another zero could have counted. Its energy hasn't been tested against measurement."], "values": {"unscreened_plasma_energy_of_free_electrons_eV": 4.36, "least_unscreened_plasma_energy_over_polarisations_eV": 3.46, "polarisation_of_plasmon_and_onset": "across c", "lowest_plasmon_eV": 12.71, "interband_onset_eV": null, "reflectance_percent": {"450 nm": 53, "550 nm": 60, "633 nm": 60, "650 nm": 60}, "permittivity_at_633_nm": {"ε1": -0.18, "ε2": 30}, "interband_ε2": {"0.5 eV": 29, "0.75 eV": 45, "1 eV": 43, "1.25 eV": 31, "1.5 eV": 26, "2 eV": 29, "3 eV": 17, "5 eV": 11}, "plasmonic_quality_−ε1/ε2_at_633_nm": 0.01, "colour_CIELAB": {"L*": 81, "a*": -1, "b*": 5, "C*": 5}, "sunlight_absorbed_by_an_opaque_piece_percent": 41, "daylight_through_a_10_nm_film_percent": 17, "width_of_hyperbolic_range_eV": 0.0, "absorption_of_a_small_sphere_in_water_um2_per_um3": {"400 to 700 nm": 12, "700 to 1350 nm": 4.2}, "mean_interband_ε2_from_800_to_2500_nm": 36}, "structure": {"cell": {"a": 3.146, "c": 6.008}, "sites": [["Ti", "1a", 0, 0, 0], ["Ta", "1b", 0.5, 0.5, 0.2982], ["Ni", "1a", 0, 0, 0.5072], ["Pd", "1b", 0.5, 0.5, 0.7636]], "relaxed_in": "r²SCAN", "starting_structure": "a calculated one from the Alexandria database"}, "ground_state": {"method": "r²SCAN", "program": "dft", "energy_above_hull_meV_per_atom": 49, "magnetic_order": "none"}, "notes_on_the_results": {"notes": ["The free electrons' plasma energy is 4.36 eV (4.7 across c and 3.5 along c). The plasmon is given for light polarised across c, where the crystal conducts best. That polarisation's ε₁ first rises through zero at 0.71 eV, but with an ε₂ of 42 that is too damped to count as a plasmon. The lowest zero that is sharp, or has little loss, is the plasmon at 12.71 eV.", "Up to 8 eV, the mean ε₂ of the transitions between bands has local peaks of 45 at 0.9 eV and 35 at 1.8 eV. For light polarised across c, the ε₂ of the transitions between bands is already over 1 at 0.3 eV, the lowest energy that is looked at, so no onset is given. A clear window, in which it stays under 1 just above the plasmon, is looked for only where the plasmon lies under 5 eV.", "At 633 nm, by axis, ε is −5.1 + 34i across c and 9.7 + 22i along c. Depending on the polarisation, it reflects 64% across c and 50% along c, a contrast of 14 points.", "The absorption of a small sphere of it in water has no strong, clear peak between 0.5 and 5 eV, but rises to 46 μm² per μm³ by 5 eV. The sphere's plasmon needs ε₁ near −3.5 and a small ε₂.", "From 1.84 eV to 3.68 eV, ε₁ is negative for one polarisation and positive for another, and that is the widest of several such stretches. But to count as hyperbolic it has to be larger in size than ε₂ in both, and no such range is 0.05 eV wide. Within that stretch it comes nearest at 2.23 eV, where ε is −8.2 + 26i across c and 7.1 + 22i along c."]}, "run_times": {"this_property": ["r²SCAN single point with independent-particle optics (4 atoms, 968 k-points, 484-point k-mesh for the optics, 71 bands, k·p interpolation between the k-points): 39 s on 4 vCPUs (AMD EPYC)."]}}